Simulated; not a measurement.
{"formula": "RaSrBiAt", "space_group": "R3m", "property": "effective masses", "method": {"name": "r²SCAN+rVV10 without spin–orbit coupling or phonons, as the bare bands' conductivity masses, averaged over each edge's carriers at 300 K", "program": "The DFT code and BoltzTraP2 26.3.1", "known_error": "In our tests on two lead chalcogenides, of whose gaps spin–orbit coupling takes much, masses without it were about four times the measured ones or more."}, "notes": ["A carrier's mass is the harmonic mean over directions.", "The distance to the next band is the least at one k-point, among the states within 0.1 eV of the edge.", "Spin–orbit coupling splits a degenerate valence top, and can make the holes' density-of-states mass lighter.", "The remaining notes are on the crystal's structure and ground state.", "Nearly all the compounds of At and Ra from which the hull is built are copies of like elements' compounds, so a missing competing phase is likelier than usual.", "Spin–orbit coupling, left out unless a result names it, is strong in At. In our r²SCAN tests it raised four astatides' formation energies by 0.2 eV per At atom, lowered KAtF₄'s by as much, and narrowed the astatides' gaps by up to 0.9 eV.", "The ground state's two gaps alone don't show whether spin–orbit coupling has inverted the bands.", "Without spin–orbit coupling, the gap in r²SCAN+rVV10 of a compound of Pb, Bi or Po can be far wider than the real one, as it is in PbTe and Bi₂Te₃.", "With spin–orbit coupling a gap in r²SCAN+rVV10 is usually too narrow, unless the bands are inverted, so it needn't be nearer the real one than the gap without."], "caution": "Some of these results are doubtful; see the notes after them.", "structure": {"cell": {"a": 5.093, "c": 24.869}, "sites": [["Ra", "3a", 0, 0, 0], ["Sr", "3a", 0, 0, 0.4756], ["Bi", "3a", 0, 0, 0.7454], ["At", "3a", 0, 0, 0.2321]], "relaxed_in": "r²SCAN+rVV10", "starting_structure": "a guess, made by putting other elements into another crystal's structure, with its cell estimated from like compounds, by learned potentials and a fit to DFT's volumes"}, "values": {"electron_mass_mₑ": 0.16, "electron_masses_by_direction_mₑ": {"in the ab plane": 0.15, "along c": 0.21}, "electron_density_of_states_mass_mₑ": 0.15, "effective_density_of_conduction_states_at_300_K_per_cm3": 1.5e+18, "conduction_bottom_at": "Γ", "distance_to_the_next_conduction_band_eV": 1.49, "hole_mass_mₑ": 2.0, "hole_masses_by_direction_mₑ": {"in the ab plane": 1.8, "along c": 2.7}, "hole_density_of_states_mass_mₑ": 3.1, "effective_density_of_valence_states_at_300_K_per_cm3": 1.4e+20, "valence_top_at": "Γ", "distance_to_the_next_valence_band_eV": 0.0}, "ground_state": {"method": "r²SCAN+rVV10", "program": "dft", "energy_above_hull_meV_per_atom": 18, "magnetic_order": "none"}, "notes_on_the_results": {"notes": ["Spin–orbit coupling, which is left out, takes much of HSE06's gap, so the real masses may be far from these, and even several times lighter.", "Two bands meet at the valence top, to within 5 meV.", "Spin–orbit coupling may invert these bands, which would make these masses false."]}, "run_times": {"this_property": ["r²SCAN+rVV10 single point with band energies, 3 runs (4 atoms, 49 k-points): from 19 s (bands at 35 k-points) to 86 s (bands at 203 k-points) on 4 vCPUs (Intel Xeon), summing to 2.3 min.", "r²SCAN+rVV10 single point with band energies, 3 runs (4 atoms, 49 k-points): from 16 s (bands at 253 k-points) to 29 s (bands at 320 k-points) on 16 vCPUs (Intel Xeon), summing to 62 s.", "BoltzTraP2, band interpolation and Boltzmann transport (4 atoms, 3 bands, 545 irreducible k-points): 14 s on 4 vCPUs (Intel Xeon).", "Together these used 27 vCPU-minutes."]}}